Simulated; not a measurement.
{"formula": "CsInThBr6", "space_group": "P-31c", "property": "Bader charges", "method": {"name": "r²SCAN+rVV10, with Bader's analysis of the density", "program": "our DFT code", "known_error": "In our tests on over 100 crystals, our DFT code's and VASP's mean charges of an element differed by 0.01 e in the median, and by about 0.3 e at most, in perchlorates, where our DFT code's match a calculation with all the electrons."}, "notes": ["A Bader charge is not an oxidation state: in a salt it's usually smaller, and in an alloy it also counts how the atoms share the space.", "Our own script averages the atoms' charges, and gives any maximum of the density on a bond between two like atoms of a non-metal or metalloid to those atoms.", "The values leave out spin–orbit coupling.", "The remaining notes are on the crystal's structure and ground state.", "The gap of a halide in r²SCAN+rVV10 is typically 25 to 35% too narrow, by our tests."], "structure": {"cell": {"a": 8.562, "c": 11.566}, "sites": [["Cs", "2c", "1/3", "2/3", 0.25], ["In", "2b", 0, 0, 0], ["Th", "2d", "2/3", "1/3", 0.25], ["Br", "12i", 0.0696, 0.3843, 0.6108]], "relaxed_in": "r²SCAN+rVV10", "starting_structure": "a calculated one from the Alexandria database"}, "values": {"mean_charges_e": {"Cs": 0.87, "In": 0.79, "Th": 2.45, "Br": -0.68}, "mean_basin_volumes_Å3": {"Cs": 41.7, "In": 33.6, "Th": 21.3, "Br": 42.1}}, "ground_state": {"method": "r²SCAN+rVV10", "program": "our DFT code", "energy_above_hull_meV_per_atom": 73, "magnetic_order": "none"}, "notes_on_the_results": {"notes": ["The basins leave out 5% of the cell, where the density is under 0.001 electrons per bohr³."]}, "run_times": {"this_property": ["Our DFT code, r²SCAN+rVV10 single point with Bader charges (18 atoms, 81 k-points): 28 s on 16 vCPUs (Intel Xeon)."]}}